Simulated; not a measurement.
{"formula": "MgZnRhO4", "space_group": "Imma", "property": "plasma frequency and Fermi velocity", "method": {"name": "r²SCAN", "program": "The DFT code and BoltzTraP2 26.3.1", "known_error": "In our tests on 28 metals, its plasma frequencies missed the measured ones by 13% in the median and were mostly too high, most of all in the magnets Fe and FeSn, at 1.7 and 2.6 times the measured."}, "notes": ["BoltzTraP2 interpolated the bands from 1031 irreducible k-points. The sums over the Fermi surface are at 300 K, without spin–orbit coupling. The plasma frequency is Drude's, unscreened. All electrons are taken to have one mean free path λ, which isn't calculated. Correlations that make electrons heavier are left out.", "These are the figures of the magnetic order that is given, and can change much with that order.", "The remaining notes are on the crystal's structure and ground state.", "Without a U, r²SCAN can turn an insulating oxide or halide with moments into a metal.", "r²SCAN can give a metal moments that are too large, or that the real one lacks, and can choose the wrong order."], "caution": "Some of these results are doubtful; see the notes after them.", "values": {"plasma_frequency_eV": 0.34, "rms_fermi_velocity_1e5_m_per_s": 0.73, "resistivity_times_mean_free_path_1e-16_ohm_m2": 349, "lowest_plasma_frequency_eV": 0.28, "highest_plasma_frequency_eV": 0.41, "resistivity_times_mean_free_path_along_best_axis_1e-16_ohm_m2": 245, "resistivity_times_mean_free_path_along_worst_axis_1e-16_ohm_m2": 482}, "structure": {"cell": {"a": 5.886, "b": 6.082, "c": 8.403}, "sites": [["Mg", "4c", 0.25, 0.25, 0.25], ["Zn", "4e", 0, 0.25, 0.6413], ["Rh", "4a", 0, 0, 0], ["O", "8h", 0, 0.0172, 0.2339], ["O", "8i", 0.2278, 0.25, 0.0025]], "relaxed_in": "r²SCAN", "starting_structure": "a calculated one from the Alexandria database"}, "ground_state": {"method": "r²SCAN", "program": "dft", "energy_above_hull_meV_per_atom": 15, "magnetic_order": "antiferromagnetic", "kind_of_order_is_decided_in_this_method": false}, "notes_on_the_results": {"notes": ["The plasma frequency is 0.41 eV along c, 0.32 along a and 0.28 along b, with a root mean square of 0.34. On their own k-mesh, these sums have 0.090 states per eV and atom at the Fermi level.", "The resistivity times λ is 245 × 10⁻¹⁶ Ω m² along c, 409 along a and 482 along b, with a harmonic mean of 349.", "In this method it has few carriers, whose number rests on a slight overlap of the bands, so these figures are only rough.", "The remaining notes are on the crystal's structure and ground state.", "The magnetic order is undecided, since the lowest states are too close to rank with confidence.", "The ground state leaves out spin–orbit coupling, which is strong on Rh, and can change or remove the moments, and with them the order and any gap."]}, "run_times": {"this_property": ["r²SCAN single point with band energies, 6 runs (14 atoms, 576 k-points, spin-polarised): from 26 s (bands at 150 k-points) to 41 s (bands at 320 k-points) on 16 vCPUs (AMD EPYC), summing to 3.5 min.", "BoltzTraP2, band interpolation and Boltzmann transport, 3 runs (14 atoms, 6 bands): from 3 s (150 irreducible k-points) to 7 s (1,031 irreducible k-points) on 4 vCPUs (Intel Xeon), summing to 14 s.", "Together these used 56 vCPU-minutes."]}}